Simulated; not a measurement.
{"formula": "C17H16Cl3N3O", "space_group": "P-1", "property": "electric field gradients and quadrupole couplings", "method": {"name": "r²SCAN+rVV10", "program": "dft", "known_error": "In our tests on 74 crystals, 83 quadrupole couplings of various elements lay typically 10% from the measured ones, and within 25% four times in five, though small ones can be far off."}, "notes": ["The gradients are for atoms at rest. Vzz is the tensor's principal value of largest size. A coupling is the size of eQVzz/h, for the isotope's tabulated quadrupole moment Q (Stone, IAEA, INDC(NDS)-0833, 2021). A site's number counts its element's sites in the structure's order.", "Our tests had no ²H, and no ¹⁴N in a molecule. Where water or a CH₃, NH₃ or NH₄ group turns, a measured coupling is an average, and can be far smaller.", "The remaining notes are on the crystal's structure and ground state.", "In a crystal of molecules, the gap in r²SCAN+rVV10 was typically 35 to 45% narrower than by G₀W₀ in our tests."], "caution": "Some of these results are doubtful; see the notes after them.", "values": {"sites": {"C1": {"Vzz_1e21_V_per_m2": 3.35, "asymmetry": 0.51}, "C2": {"Vzz_1e21_V_per_m2": -3.34, "asymmetry": 0.95}, "C3": {"Vzz_1e21_V_per_m2": 2.51, "asymmetry": 0.13}, "C4": {"Vzz_1e21_V_per_m2": 2.8, "asymmetry": 0.27}, "C5": {"Vzz_1e21_V_per_m2": 1.32, "asymmetry": 0.9}, "C6": {"Vzz_1e21_V_per_m2": 2.41, "asymmetry": 0.28}, "C7": {"Vzz_1e21_V_per_m2": -1.65, "asymmetry": 0.23}, "C8": {"Vzz_1e21_V_per_m2": 2.4, "asymmetry": 0.83}, "C9": {"Vzz_1e21_V_per_m2": 2.46, "asymmetry": 0.25}, "C10": {"Vzz_1e21_V_per_m2": 2.97, "asymmetry": 0.17}, "C11": {"Vzz_1e21_V_per_m2": 2.01, "asymmetry": 0.89}, "C12": {"Vzz_1e21_V_per_m2": 3.09, "asymmetry": 0.06}, "C13": {"Vzz_1e21_V_per_m2": 3.19, "asymmetry": 0.17}, "C14": {"Vzz_1e21_V_per_m2": 2.97, "asymmetry": 0.21}, "C15": {"Vzz_1e21_V_per_m2": 3.21, "asymmetry": 0.11}, "C16": {"Vzz_1e21_V_per_m2": 3.06, "asymmetry": 0.1}, "C17": {"Vzz_1e21_V_per_m2": -4.94, "asymmetry": 0.73}, "H1": {"Vzz_1e21_V_per_m2": 2.62, "asymmetry": 0.05, "isotope": "2H", "quadrupole_coupling_size_MHz": 0.181, "highest_NQR_line_MHz": 0.138}, "H2": {"Vzz_1e21_V_per_m2": 2.83, "asymmetry": 0.08, "isotope": "2H", "quadrupole_coupling_size_MHz": 0.196, "highest_NQR_line_MHz": 0.151}, "H3": {"Vzz_1e21_V_per_m2": 2.88, "asymmetry": 0.05, "isotope": "2H", "quadrupole_coupling_size_MHz": 0.199, "highest_NQR_line_MHz": 0.152}, "H4": {"Vzz_1e21_V_per_m2": 2.62, "asymmetry": 0.05, "isotope": "2H", "quadrupole_coupling_size_MHz": 0.181, "highest_NQR_line_MHz": 0.138}, "H5": {"Vzz_1e21_V_per_m2": 3.05, "asymmetry": 0.21, "isotope": "2H", "quadrupole_coupling_size_MHz": 0.211, "highest_NQR_line_MHz": 0.169}, "H6": {"Vzz_1e21_V_per_m2": 2.78, "asymmetry": 0.06, "isotope": "2H", "quadrupole_coupling_size_MHz": 0.192, "highest_NQR_line_MHz": 0.147}, "H7": {"Vzz_1e21_V_per_m2": 2.89, "asymmetry": 0.05, "isotope": "2H", "quadrupole_coupling_size_MHz": 0.2, "highest_NQR_line_MHz": 0.152}, "H8": {"Vzz_1e21_V_per_m2": 2.89, "asymmetry": 0.05, "isotope": "2H", "quadrupole_coupling_size_MHz": 0.2, "highest_NQR_line_MHz": 0.152}, "H9": {"Vzz_1e21_V_per_m2": 2.69, "asymmetry": 0.07, "isotope": "2H", "quadrupole_coupling_size_MHz": 0.186, "highest_NQR_line_MHz": 0.143}, "H10": {"Vzz_1e21_V_per_m2": 2.78, "asymmetry": 0.08, "isotope": "2H", "quadrupole_coupling_size_MHz": 0.192, "highest_NQR_line_MHz": 0.148}, "H11": {"Vzz_1e21_V_per_m2": 2.89, "asymmetry": 0.06, "isotope": "2H", "quadrupole_coupling_size_MHz": 0.2, "highest_NQR_line_MHz": 0.153}, "H12": {"Vzz_1e21_V_per_m2": 2.61, "asymmetry": 0.02, "isotope": "2H", "quadrupole_coupling_size_MHz": 0.181, "highest_NQR_line_MHz": 0.136}, "H13": {"Vzz_1e21_V_per_m2": 2.67, "asymmetry": 0.08, "isotope": "2H", "quadrupole_coupling_size_MHz": 0.185, "highest_NQR_line_MHz": 0.142}, "H14": {"Vzz_1e21_V_per_m2": 2.87, "asymmetry": 0.07, "isotope": "2H", "quadrupole_coupling_size_MHz": 0.198, "highest_NQR_line_MHz": 0.152}, "H15": {"Vzz_1e21_V_per_m2": 2.87, "asymmetry": 0.05, "isotope": "2H", "quadrupole_coupling_size_MHz": 0.198, "highest_NQR_line_MHz": 0.151}, "H16": {"Vzz_1e21_V_per_m2": 2.69, "asymmetry": 0.05, "isotope": "2H", "quadrupole_coupling_size_MHz": 0.186, "highest_NQR_line_MHz": 0.142}, "O": {"Vzz_1e21_V_per_m2": 24.6, "asymmetry": 0.49, "isotope": "17O", "quadrupole_coupling_size_MHz": 15.2, "highest_NQR_line_MHz": 4.38}, "N1": {"Vzz_1e21_V_per_m2": 4.31, "asymmetry": 0.76, "isotope": "14N", "quadrupole_coupling_size_MHz": 2.13, "highest_NQR_line_MHz": 2.0}, "N2": {"Vzz_1e21_V_per_m2": -7.31, "asymmetry": 0.34, "isotope": "14N", "quadrupole_coupling_size_MHz": 3.61, "highest_NQR_line_MHz": 3.02}, "N3": {"Vzz_1e21_V_per_m2": -6.73, "asymmetry": 0.63, "isotope": "14N", "quadrupole_coupling_size_MHz": 3.33, "highest_NQR_line_MHz": 3.02}, "Cl1": {"Vzz_1e21_V_per_m2": 34.6, "asymmetry": 0.09, "Vzz_axis": "towards a neighbouring C", "isotope": "35Cl", "quadrupole_coupling_size_MHz": 68.4, "highest_NQR_line_MHz": 34.3}, "Cl2": {"Vzz_1e21_V_per_m2": 36.6, "asymmetry": 0.08, "Vzz_axis": "towards a neighbouring C", "isotope": "35Cl", "quadrupole_coupling_size_MHz": 72.3, "highest_NQR_line_MHz": 36.2}, "Cl3": {"Vzz_1e21_V_per_m2": 36.5, "asymmetry": 0.07, "Vzz_axis": "towards a neighbouring C", "isotope": "35Cl", "quadrupole_coupling_size_MHz": 72.0, "highest_NQR_line_MHz": 36.0}}}, "structure": {"cell": {"a": 7.574, "b": 9.299, "c": 12.61, "alpha": 94.75, "beta": 92.74, "gamma": 107.6}, "sites": [["C", "2i", 0.0006, 0.2018, 0.0648], ["C", "2i", 0.0831, 0.6346, 0.3237], ["C", "2i", 0.0953, 0.4898, 0.3218], ["C", "2i", 0.1384, 0.7214, 0.2391], ["C", "2i", 0.1481, 0.4214, 0.2301], ["C", "2i", 0.1482, 0.3049, 0.0061], ["C", "2i", 0.166, 0.2703, 0.2375], ["C", "2i", 0.1858, 0.5019, 0.1384], ["C", "2i", 0.1905, 0.6551, 0.149], ["C", "2i", 0.2002, 0.1083, 0.3829], ["C", "2i", 0.2655, 0.2404, 0.3318], ["C", "2i", 0.2993, 0.0878, 0.4729], ["C", "2i", 0.3257, 0.3342, 0.8501], ["C", "2i", 0.4319, 0.3498, 0.3724], ["C", "2i", 0.4656, 0.1964, 0.5119], ["C", "2i", 0.4679, 0.673, 0.539], ["C", "2i", 0.4744, 0.9484, 0.8406], ["H", "2i", 0.0733, 0.904, 0.9831], ["H", "2i", 0.0581, 0.4256, 0.3895], ["H", "2i", 0.0707, 0.0234, 0.3533], ["H", "2i", 0.0954, 0.7388, 0.9075], ["H", "2i", 0.1048, 0.1411, 0.8842], ["H", "2i", 0.1353, 0.8373, 0.2431], ["H", "2i", 0.2323, 0.7191, 0.0815], ["H", "2i", 0.2466, -0.014, 0.5124], ["H", "2i", 0.2707, 0.4184, 0.8166], ["H", "2i", 0.3522, 0.2601, 0.7854], ["H", "2i", 0.3381, 0.588, 0.5097], ["H", "2i", 0.3877, 0.0166, 0.1881], ["H", "2i", 0.4546, 0.3948, 0.8978], ["H", "2i", 0.4834, 0.4524, 0.3333], ["H", "2i", 0.4572, 0.8215, 0.4183], ["H", "2i", 0.4531, 0.0299, 0.9017], ["O", "2i", 0.108, 0.0279, 0.1531], ["N", "2i", 0.0943, 0.1636, 0.1585], ["N", "2i", 0.1944, 0.2427, 0.9164], ["N", "2i", 0.2278, 0.4465, 0.0415], ["Cl", "2i", 0.0094, 0.2906, 0.5692], ["Cl", "2i", 0.3081, 0.9274, 0.7314], ["Cl", "2i", 0.4506, 0.7749, 0.8973]], "relaxed_in": "r²SCAN+rVV10", "starting_structure": "a measured one from the Crystallography Open Database"}, "ground_state": {"method": "r²SCAN+rVV10", "program": "dft", "energy_above_hull_meV_per_atom": 343, "magnetic_order": "none"}, "notes_on_the_results": {"notes": ["By Löwdin's projections, Cl1's p orbital along the axis of Vzz holds 1.28 electrons, and the two across it 1.94 each on average; Cl2's p orbital along the axis of Vzz holds 1.27 electrons, and the two across it 1.95 each on average; Cl3's p orbital along the axis of Vzz holds 1.26 electrons, and the two across it 1.95 each on average. These counts move charge from anions to cations, so they compare only between sites with like neighbours, and to about 0.03 electron. In our tests such counts followed large changes of a gradient, but not always those of about 10%.", "Where the asymmetry is near 1, Vzz's sign and axis say little.", "The remaining notes are on the crystal's structure and ground state.", "Its volume ends 5% smaller than in the measured structure from which it began. The calculation leaves out thermal and zero-point expansion."]}, "run_times": {"this_property": ["r²SCAN+rVV10 single point with electric field gradients (80 atoms, 60 k-points): 32 s on 16 vCPUs (AMD EPYC).", "r²SCAN+rVV10 single point (80 atoms, 60 k-points): 95 s on 16 vCPUs (Intel Xeon).", "Together these used 34 vCPU-minutes."]}}